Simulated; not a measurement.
{"material": "amorphous Mg₀.₈Si₀.₂O₀.₈₇N₀.₂₂ on GaN", "family": "amorphous insulators on GaN and silicon carbide", "design": {"channel": "GaN", "host": "Mg", "guest": "Si", "share": 0.2, "nitrogen": 0.2}, "what": "one periodic stack of amorphous Mg₀.₈Si₀.₂O₀.₈₇N₀.₂₂ and GaN(0001), with two interfaces", "formula": "Ga120Mg53H18N136O64Si13", "method": "Quenched from the melt with the learned potential PET-MAD, and partly relaxed in r²SCAN with the channel's inner planes held. The barriers use this stack's line-up, HSE06 edges for the channel, and dielectric-dependent PBE0 edges for the vibrating glass. The channel is two mirrored halves, whose backs are capped with hydrogen and face each other across a gap.", "check_against_measurements": {"summary": "Barriers for holes were compared with 18 photoemission values from three groups, mostly of simple oxides on GaN. A change of insulator within one group's values was 0.63 eV off, against 1.03 eV for predicting no change, but among the metal oxides alone it was hardly better than predicting no change. Barriers for electrons failed the same check (1.6 eV off, no better than no change), and oxynitrides, the interface's own dipole and the other properties are unchecked.", "properties": {"barrier for holes": {"bar": "missed, with an error in a change of 0.63 eV, where 0.5 was allowed and predicting no change gives 1.03", "least_change_taken_as_resolved": "0.65 eV"}}, "failed": {"barrier for electrons": "an error in a change of 1.63 eV, against a bar of 0.50 and 1.60 for predicting no change"}}, "known_limit": "Against 12 measured cases on GaN and SiC, ten of this method's conduction edges were within about 0.8 eV, as often high as low. MgO's was about 3 eV too low, and that of an oxide of Al and Ti 1.5 eV too high. So a change in the barrier for electrons between insulators was no better than predicting none.", "caveats": ["By our own rule, a cell is partly crystallised if its cations' strongest Bragg peak is over half a perfect crystal's. Glassy ones have 0.15 to 0.4 of it, and some lie between.", "The hybrid's gaps of these glasses can miss those of real films by about 2 eV either way. Silica's is 9.9 eV against a measured 8.9 (Afanas'ev and Stesmans, 2000), and MgO's barriers on GaN are 2.3 eV for holes and 0.1 for electrons, against a measured 1.2 and 2.8 (Supardan and colleagues, 2019)."], "why_null": "On GaN, this method put the conduction edge about 3 eV too low for MgO, and 1.5 eV too high for an oxide of Al and Ti, so it gives no barrier for electrons for insulators like those.", "against_photoemission": "This very pair wasn't compared. In the check's MgO on GaN, the insulator's conduction edge over the channel's valence edge is 2.91 eV below one group's measured value, and the barrier for holes is 1.12 eV above one group's measured value. Nitrogen moves the valence edge, and this design may miss by another amount.", "quench_ps": 13.8, "partly_crystallised": false, "strongest_bragg_peak_of_the_cations": 0.317, "barriers_ev": {"electrons": null, "holes": 1.334}, "r2scan_gap_at_one_k_point_ev": 1.776, "largest_force_left_ev_angstrom": 0.047, "structure_from_learned_potential": {"lattice_angstrom": [[9.567, 5.524, 0.0], [-9.567, 5.524, 0.0], [0.0, 0.0, 46.975]], "sites_fractional": [["Ga", 0.0047, 0.502, 0.5966], ["Ga", 0.1663, 0.8306, 0.6008], ["Ga", 0.003, 0.0023, 0.5973], ["Ga", 0.1707, 0.335, 0.5957], ["Ga", 0.336, 0.6692, 0.5959], ["Ga", 0.3369, 0.1692, 0.5971], ["Ga", 0.5043, 0.5048, 0.5986], ["Ga", 0.6745, 0.8439, 0.5986], ["Ga", 0.5008, 0.0037, 0.602], ["Ga", 0.6708, 0.3386, 0.5954], ["Ga", 0.8376, 0.6698, 0.5962], ["Ga", 0.8339, 0.1699, 0.5948], ["N", 0.1688, 0.6682, 0.583], ["N", 0.3343, 0.9999, 0.5847], ["N", 0.1703, 0.168, 0.583], ["N", 0.3387, 0.5023, 0.5831], ["N", 0.5066, 0.8396, 0.585], ["N", 0.5039, 0.3383, 0.5839], ["N", 0.671, 0.6743, 0.5854], ["N", 0.8355, 0.0036, 0.5829], ["N", 0.6659, 0.1693, 0.584], ["N", 0.8366, 0.5037, 0.5827], ["N", 0.0024, 0.8348, 0.5837], ["N", 0.0026, 0.3347, 0.5828], ["Ga", 0.1669, 0.6677, 0.542], ["Ga", 0.3333, 0.9991, 0.5433], ["Ga", 0.1672, 0.1664, 0.5419], ["Ga", 0.3342, 0.5004, 0.5419], ["Ga", 0.5015, 0.8353, 0.5429], ["Ga", 0.4999, 0.3338, 0.5421], ["Ga", 0.667, 0.6679, 0.5426], ["Ga", 0.8336, 0.9997, 0.5417], ["Ga", 0.6652, 0.1658, 0.5422], ["Ga", 0.8341, 0.5006, 0.5415], ["Ga", 0.0015, 0.8338, 0.5424], ["Ga", 0.0006, 0.3339, 0.5415], ["N", 0.0, 0.5, 0.5284], ["N", 0.1667, 0.8333, 0.5284], ["N", 0.0, 0.0, 0.5284], ["N", 0.1667, 0.3333, 0.5284], ["N", 0.3333, 0.6667, 0.5284], ["N", 0.3333, 0.1667, 0.5284], ["N", 0.5, 0.5, 0.5284], ["N", 0.6667, 0.8333, 0.5284], ["N", 0.5, 0.0, 0.5284], ["N", 0.6667, 0.3333, 0.5284], ["N", 0.8333, 0.6667, 0.5284], ["N", 0.8333, 0.1667, 0.5284], ["Ga", 0.0, 0.5, 0.4867], ["Ga", 0.1667, 0.8333, 0.4867], ["Ga", 0.0, 0.0, 0.4867], ["Ga", 0.1667, 0.3333, 0.4867], ["Ga", 0.3333, 0.6667, 0.4867], ["Ga", 0.3333, 0.1667, 0.4867], ["Ga", 0.5, 0.5, 0.4867], ["Ga", 0.6667, 0.8333, 0.4867], ["Ga", 0.5, 0.0, 0.4867], ["Ga", 0.6667, 0.3333, 0.4867], ["Ga", 0.8333, 0.6667, 0.4867], ["Ga", 0.8333, 0.1667, 0.4867], ["N", 0.1667, 0.6667, 0.4731], ["N", 0.3333, 1.0, 0.4731], ["N", 0.1667, 0.1667, 0.4731], ["N", 0.3333, 0.5, 0.4731], ["N", 0.5, 0.8333, 0.4731], ["N", 0.5, 0.3333, 0.4731], ["N", 0.6667, 0.6667, 0.4731], ["N", 0.8333, 1.0, 0.4731], ["N", 0.6667, 0.1667, 0.4731], ["N", 0.8333, 0.5, 0.4731], ["N", 0.0, 0.8333, 0.4731], ["N", 1.0, 0.3333, 0.4731], ["Ga", 0.1667, 0.6667, 0.4314], ["Ga", 0.3333, 1.0, 0.4314], ["Ga", 0.1667, 0.1667, 0.4314], ["Ga", 0.3333, 0.5, 0.4314], ["Ga", 0.5, 0.8333, 0.4314], ["Ga", 0.5, 0.3333, 0.4314], ["Ga", 0.6667, 0.6667, 0.4314], ["Ga", 0.8333, 1.0, 0.4314], ["Ga", 0.6667, 0.1667, 0.4314], ["Ga", 0.8333, 0.5, 0.4314], ["Ga", 0.0, 0.8333, 0.4314], ["Ga", 1.0, 0.3333, 0.4314], ["N", 0.0, 0.5, 0.4178], ["N", 0.1667, 0.8333, 0.4178], ["N", 0.0, 0.0, 0.4178], ["N", 0.1667, 0.3333, 0.4178], ["N", 0.3333, 0.6667, 0.4178], ["N", 0.3333, 0.1667, 0.4178], ["N", 0.5, 0.5, 0.4178], ["N", 0.6667, 0.8333, 0.4178], ["N", 0.5, 0.0, 0.4178], ["N", 0.6667, 0.3333, 0.4178], ["N", 0.8333, 0.6667, 0.4178], ["N", 0.8333, 0.1667, 0.4178], ["Ga", 0.0, 0.5, 0.3761], ["Ga", 0.1667, 0.8333, 0.3761], ["Ga", 0.0, 0.0, 0.3761], ["Ga", 0.1667, 0.3333, 0.3761], ["Ga", 0.3333, 0.6667, 0.3761], ["Ga", 0.3333, 0.1667, 0.3761], ["Ga", 0.5, 0.5, 0.3761], ["Ga", 0.6667, 0.8333, 0.3761], ["Ga", 0.5, 0.0, 0.3761], ["Ga", 0.6667, 0.3333, 0.3761], ["Ga", 0.8333, 0.6667, 0.3761], ["Ga", 0.8333, 0.1667, 0.3761], ["N", 0.1667, 0.6667, 0.3625], ["N", 0.3333, 1.0, 0.3625], ["N", 0.1667, 0.1667, 0.3625], ["N", 0.3333, 0.5, 0.3625], ["N", 0.5, 0.8333, 0.3625], ["N", 0.5, 0.3333, 0.3625], ["N", 0.6667, 0.6667, 0.3625], ["N", 0.8333, 1.0, 0.3625], ["N", 0.6667, 0.1667, 0.3625], ["N", 0.8333, 0.5, 0.3625], ["N", 0.0, 0.8333, 0.3625], ["N", 1.0, 0.3333, 0.3625], ["H", 0.3333, 1.0, 0.3408], ["H", 0.1667, 0.1667, 0.3408], ["H", 0.3333, 0.5, 0.3408], ["H", 0.5, 0.8333, 0.3408], ["H", 0.6667, 0.6667, 0.3408], ["H", 0.6667, 0.1667, 0.3408], ["H", 0.8333, 0.5, 0.3408], ["H", 0.0, 0.8333, 0.3408], ["H", 1.0, 0.3333, 0.3408], ["Ga", 0.0003, 0.4989, 0.9995], ["Ga", 0.1683, 0.8318, 0.999], ["Ga", 0.9968, 0.9965, 1.0], ["Ga", 0.1625, 0.3261, 0.9993], ["Ga", 0.3317, 0.6651, 0.9968], ["Ga", 0.3268, 0.1637, 0.9997], ["Ga", 0.4983, 0.4965, 0.0004], ["Ga", 0.6659, 0.8292, 0.0008], ["Ga", 0.4973, 0.9956, 0.9995], ["Ga", 0.6629, 0.3297, 0.0011], ["Ga", 0.8302, 0.6603, 0.0031], ["Ga", 0.8274, 0.1606, 0.0013], ["N", 0.1651, 0.664, 0.0131], ["N", 0.3321, 0.9989, 0.0131], ["N", 0.164, 0.1645, 0.0144], ["N", 0.3303, 0.4955, 0.0123], ["N", 0.498, 0.83, 0.0132], ["N", 0.4951, 0.3296, 0.0139], ["N", 0.6639, 0.6618, 0.0145], ["N", 0.8293, 0.9964, 0.0148], ["N", 0.6618, 0.1628, 0.0142], ["N", 0.8335, 0.4953, 0.0142], ["N", 0.999, 0.8274, 0.0138], ["N", 0.9976, 0.331, 0.0128], ["Ga", 0.167, 0.6666, 0.0546], ["Ga", 0.3333, 1.0, 0.0549], ["Ga", 0.1666, 0.1668, 0.0554], ["Ga", 0.3328, 0.4998, 0.0544], ["Ga", 0.4994, 0.8328, 0.0547], ["Ga", 0.4989, 0.3328, 0.0553], ["Ga", 0.666, 0.6662, 0.0559], ["Ga", 0.833, 0.9994, 0.0556], ["Ga", 0.6658, 0.1657, 0.0555], ["Ga", 0.834, 0.4992, 0.0557], ["Ga", 0.0009, 0.8332, 0.0552], ["Ga", 0.0002, 0.3334, 0.0549], ["N", 0.0, 0.5, 0.0689], ["N", 0.1667, 0.8333, 0.0689], ["N", 0.0, 0.0, 0.0689], ["N", 0.1667, 0.3333, 0.0689], ["N", 0.3333, 0.6667, 0.0689], ["N", 0.3333, 0.1667, 0.0689], ["N", 0.5, 0.5, 0.0689], ["N", 0.6667, 0.8333, 0.0689], ["N", 0.5, 0.0, 0.0689], ["N", 0.6667, 0.3333, 0.0689], ["N", 0.8333, 0.6667, 0.0689], ["N", 0.8333, 0.1667, 0.0689], ["Ga", 0.0, 0.5, 0.1106], ["Ga", 0.1667, 0.8333, 0.1106], ["Ga", 0.0, 0.0, 0.1106], ["Ga", 0.1667, 0.3333, 0.1106], ["Ga", 0.3333, 0.6667, 0.1106], ["Ga", 0.3333, 0.1667, 0.1106], ["Ga", 0.5, 0.5, 0.1106], ["Ga", 0.6667, 0.8333, 0.1106], ["Ga", 0.5, 0.0, 0.1106], ["Ga", 0.6667, 0.3333, 0.1106], ["Ga", 0.8333, 0.6667, 0.1106], ["Ga", 0.8333, 0.1667, 0.1106], ["N", 0.1667, 0.6667, 0.1242], ["N", 0.3333, 1.0, 0.1242], ["N", 0.1667, 0.1667, 0.1242], ["N", 0.3333, 0.5, 0.1242], ["N", 0.5, 0.8333, 0.1242], ["N", 0.5, 0.3333, 0.1242], ["N", 0.6667, 0.6667, 0.1242], ["N", 0.8333, 1.0, 0.1242], ["N", 0.6667, 0.1667, 0.1242], ["N", 0.8333, 0.5, 0.1242], ["N", 0.0, 0.8333, 0.1242], ["N", 1.0, 0.3333, 0.1242], ["Ga", 0.1667, 0.6667, 0.1659], ["Ga", 0.3333, 1.0, 0.1659], ["Ga", 0.1667, 0.1667, 0.1659], ["Ga", 0.3333, 0.5, 0.1659], ["Ga", 0.5, 0.8333, 0.1659], ["Ga", 0.5, 0.3333, 0.1659], ["Ga", 0.6667, 0.6667, 0.1659], ["Ga", 0.8333, 1.0, 0.1659], ["Ga", 0.6667, 0.1667, 0.1659], ["Ga", 0.8333, 0.5, 0.1659], ["Ga", 0.0, 0.8333, 0.1659], ["Ga", 1.0, 0.3333, 0.1659], ["N", 0.0, 0.5, 0.1795], ["N", 0.1667, 0.8333, 0.1795], ["N", 0.0, 0.0, 0.1795], ["N", 0.1667, 0.3333, 0.1795], ["N", 0.3333, 0.6667, 0.1795], ["N", 0.3333, 0.1667, 0.1795], ["N", 0.5, 0.5, 0.1795], ["N", 0.6667, 0.8333, 0.1795], ["N", 0.5, 0.0, 0.1795], ["N", 0.6667, 0.3333, 0.1795], ["N", 0.8333, 0.6667, 0.1795], ["N", 0.8333, 0.1667, 0.1795], ["Ga", 0.0, 0.5, 0.2212], ["Ga", 0.1667, 0.8333, 0.2212], ["Ga", 0.0, 0.0, 0.2212], ["Ga", 0.1667, 0.3333, 0.2212], ["Ga", 0.3333, 0.6667, 0.2212], ["Ga", 0.3333, 0.1667, 0.2212], ["Ga", 0.5, 0.5, 0.2212], ["Ga", 0.6667, 0.8333, 0.2212], ["Ga", 0.5, 0.0, 0.2212], ["Ga", 0.6667, 0.3333, 0.2212], ["Ga", 0.8333, 0.6667, 0.2212], ["Ga", 0.8333, 0.1667, 0.2212], ["N", 0.1667, 0.6667, 0.2348], ["N", 0.3333, 1.0, 0.2348], ["N", 0.1667, 0.1667, 0.2348], ["N", 0.3333, 0.5, 0.2348], ["N", 0.5, 0.8333, 0.2348], ["N", 0.5, 0.3333, 0.2348], ["N", 0.6667, 0.6667, 0.2348], ["N", 0.8333, 1.0, 0.2348], ["N", 0.6667, 0.1667, 0.2348], ["N", 0.8333, 0.5, 0.2348], ["N", 0.0, 0.8333, 0.2348], ["N", 1.0, 0.3333, 0.2348], ["H", 0.3333, 1.0, 0.2565], ["H", 0.1667, 0.1667, 0.2565], ["H", 0.3333, 0.5, 0.2565], ["H", 0.5, 0.8333, 0.2565], ["H", 0.6667, 0.6667, 0.2565], ["H", 0.6667, 0.1667, 0.2565], ["H", 0.8333, 0.5, 0.2565], ["H", 0.0, 0.8333, 0.2565], ["H", 1.0, 0.3333, 0.2565], ["N", 0.4095, 0.6092, 0.7314], ["Mg", 0.336, 0.4977, 0.6539], ["O", 0.8903, 0.4216, 0.8405], ["Mg", 0.8238, 0.3247, 0.9455], ["O", 0.0659, 0.9602, 0.843], ["N", 0.7664, 0.8163, 0.8761], ["Mg", 0.6611, 0.9772, 0.9433], ["Mg", 0.993, 0.7559, 0.8325], ["Si", 0.2896, 0.8272, 0.8641], ["O", 0.4741, 0.6665, 0.6794], ["O", 0.5246, 0.5682, 0.8603], ["O", 0.8824, 0.0893, 0.9074], ["O", 0.2502, 0.5142, 0.8388], ["Si", 0.6556, 0.3332, 0.897], ["N", 0.6048, 0.2685, 0.6923], ["N", 0.1555, 0.8196, 0.6405], ["N", 0.9862, 0.4903, 0.6369], ["Si", 0.4726, 0.8798, 0.7783], ["O", 0.5128, 0.5113, 0.6379], ["Mg", 0.319, 0.0022, 0.6513], ["Mg", 0.1721, 0.491, 0.9452], ["Si", 0.6632, 0.4858, 0.9483], ["O", 0.1692, 0.0016, 0.6875], ["O", 0.9662, 0.7998, 0.9178], ["Mg", 0.4934, 0.3436, 0.6599], ["O", 0.4608, 0.7308, 0.7866], ["O", 0.4953, 0.2089, 0.9056], ["O", 0.6393, 0.3433, 0.8623], ["O", 0.6712, 0.8173, 0.9613], ["O", 0.3358, 0.6632, 0.6347], ["Mg", 0.4966, 0.6654, 0.94], ["O", 0.5901, 0.0034, 0.8008], ["Mg", 0.8543, 0.1984, 0.8785], ["Mg", 0.699, 0.1323, 0.767], ["N", 0.6618, 0.3421, 0.961], ["N", 0.9902, 0.0081, 0.6369], ["Mg", 0.8686, 0.7122, 0.7238], ["O", 0.3462, 0.9939, 0.8509], ["O", 0.6465, 0.2686, 0.7619], ["N", 0.3308, 0.6616, 0.9577], ["O", 0.0123, 0.5052, 0.7845], ["O", 0.3421, 0.4609, 0.9089], ["O", 0.3184, 0.3189, 0.6847], ["Mg", 0.8071, 0.4707, 0.7749], ["O", 0.5024, 0.0032, 0.9591], ["O", 0.6474, 0.7027, 0.8193], ["Mg", 0.5125, 0.3186, 0.7777], ["Mg", 0.0858, 0.7243, 0.7703], ["Mg", 0.9818, 0.9907, 0.7634], ["Si", 0.008, 0.3651, 0.7707], ["Mg", 0.9698, 0.1411, 0.9447], ["N", 0.8026, 0.6161, 0.8512], ["Mg", 0.5144, 0.4416, 0.8276], ["O", 0.1186, 0.9302, 0.7704], ["O", 0.7798, 0.2993, 0.9042], ["Mg", 0.3567, 0.5891, 0.8769], ["O", 0.7711, 0.5075, 0.7331], ["Mg", 0.5208, 1.0, 0.839], ["O", 0.3566, 0.2848, 0.8493], ["Mg", 0.6684, 0.681, 0.6645], ["Mg", 0.1758, 0.1775, 0.6544], ["O", 0.6226, 0.5184, 0.6913], ["Si", 0.7053, 0.4367, 0.7017], ["Mg", 0.986, 0.9994, 0.7], ["N", 0.9935, 0.9932, 0.9615], ["N", 0.6718, 0.485, 0.9116], ["Mg", 0.4463, 0.4608, 0.713], ["Mg", 0.071, 0.2908, 0.7108], ["N", 0.1729, 0.5027, 0.6897], ["Mg", 0.1737, 0.6555, 0.6534], ["Si", 0.0145, 0.0537, 0.8253], ["Si", 0.8662, 0.0402, 0.6505], ["O", 0.9977, 0.4981, 0.957], ["Si", 0.2867, 0.9922, 0.7687], ["O", 0.1735, 0.3381, 0.635], ["Mg", 0.4878, 0.8298, 0.6556], ["O", 0.5307, 0.5058, 0.9593], ["Mg", 0.5229, 0.1928, 0.7293], ["Mg", 0.9725, 0.9877, 0.8894], ["Si", 0.3379, 0.6376, 0.7014], ["N", 0.3111, 0.8592, 0.7786], ["O", 0.9128, 0.6791, 0.7927], ["Mg", 0.451, 0.6812, 0.8261], ["Mg", 0.2713, 0.2793, 0.934], ["O", 0.8346, 0.6434, 0.6377], ["Mg", 0.0044, 0.679, 0.9441], ["O", 0.8316, 0.1613, 0.6354], ["O", 0.3343, 0.0333, 0.7348], ["Mg", 0.7974, 0.0897, 0.8194], ["N", 0.4229, 0.7944, 0.8576], ["Mg", 0.2437, 0.255, 0.7688], ["O", 0.0547, 0.7109, 0.7282], ["Mg", 0.8402, 0.8217, 0.9466], ["Mg", 0.2358, 0.3428, 0.8253], ["Mg", 0.633, 0.895, 0.8808], ["Si", 0.8495, 0.5051, 0.6467], ["O", 0.1812, 0.1046, 0.9069], ["O", 0.7981, 0.8174, 0.7499], ["O", 0.3222, 0.1622, 0.9596], ["Mg", 0.3579, 0.8328, 0.9359], ["O", 0.815, 0.1575, 0.9615], ["Mg", 0.316, 0.0644, 0.8887], ["Mg", 0.9967, 0.8396, 0.6554], ["O", 0.5316, 0.8357, 0.9161], ["Mg", 0.452, 0.3984, 0.885], ["O", 0.6675, 0.4176, 0.81], ["O", 0.6966, 0.3652, 0.6369], ["O", 0.1765, 0.8336, 0.9591], ["O", 0.4029, 0.4184, 0.7942], ["Mg", 0.4913, 0.1663, 0.9471], ["N", 0.9464, 0.1402, 0.6808], ["O", 0.1611, 0.3819, 0.7763], ["O", 0.344, 0.1815, 0.6369], ["O", 0.9757, 0.3632, 0.7368], ["O", 0.8823, 0.2212, 0.7854], ["O", 0.8573, 0.5061, 0.6827], ["O", 0.7059, 0.8812, 0.6434], ["Mg", 0.6024, 0.7833, 0.7397], ["O", 0.1486, 0.1585, 0.8058], ["O", 0.6987, 0.0677, 0.8559], ["O", 0.1409, 0.7213, 0.8476], ["O", 0.2742, 0.8618, 0.8979], ["N", 0.5023, 0.0097, 0.6419], ["Mg", 0.2706, 0.1641, 0.7132], ["O", 0.8618, 0.8047, 0.6886], ["Si", 0.7631, 0.4525, 0.8398], ["O", 0.4104, 0.3072, 0.741], ["Mg", 0.3515, 0.5434, 0.7705], ["Mg", 0.2827, 0.1047, 0.8278], ["O", 0.1439, 0.3136, 0.9584], ["O", 0.8872, 0.9648, 0.8027], ["Mg", 0.0139, 0.3335, 0.6538], ["Mg", 0.1423, 0.9797, 0.9413], ["O", 0.8084, 0.6317, 0.9612], ["Mg", 0.018, 0.5293, 0.7121], ["Si", 0.6947, 0.6907, 0.8519], ["O", 0.3639, 0.131, 0.789], ["Mg", 0.0863, 0.5365, 0.8289], ["Mg", 0.7888, 0.7587, 0.7902], ["O", 0.9747, 0.1496, 0.8449], ["O", 0.329, 0.7818, 0.6941], ["Mg", 0.6577, 0.1831, 0.6577], ["Mg", 0.2183, 0.8661, 0.709], ["O", 0.5753, 0.9427, 0.7497], ["Mg", 0.8237, 0.6716, 0.8933], ["O", 0.0963, 0.1404, 0.7353]]}, "structure_after_r2scan": {"lattice_angstrom": [[9.567, 5.524, 0.0], [-9.567, 5.524, 0.0], [0.0, 0.0, 46.975]], "sites_fractional": [["Ga", 0.0054, 0.5011, 0.5964], ["Ga", 0.1674, 0.8295, 0.6005], ["Ga", 0.0041, 0.002, 0.5973], ["Ga", 0.1718, 0.3346, 0.5957], ["Ga", 0.3371, 0.6685, 0.5958], ["Ga", 0.3385, 0.1687, 0.5968], ["Ga", 0.5054, 0.5041, 0.5983], ["Ga", 0.6755, 0.8434, 0.5985], ["Ga", 0.502, 0.0028, 0.6018], ["Ga", 0.6717, 0.3379, 0.5954], ["Ga", 0.8384, 0.6688, 0.596], ["Ga", 0.8353, 0.1695, 0.5948], ["N", 0.17, 0.6672, 0.5829], ["N", 0.3357, 0.9995, 0.5846], ["N", 0.1716, 0.1678, 0.5831], ["N", 0.3396, 0.5018, 0.5831], ["N", 0.5076, 0.8387, 0.5849], ["N", 0.5053, 0.338, 0.5838], ["N", 0.6722, 0.6739, 0.5852], ["N", 0.8368, 0.0032, 0.583], ["N", 0.6677, 0.1692, 0.584], ["N", 0.8374, 0.503, 0.5826], ["N", 0.003, 0.8344, 0.5838], ["N", 0.0038, 0.334, 0.5828], ["Ga", 0.1671, 0.6676, 0.542], ["Ga", 0.3335, 0.999, 0.5432], ["Ga", 0.1673, 0.1665, 0.5419], ["Ga", 0.3343, 0.5004, 0.5419], ["Ga", 0.5016, 0.8352, 0.5429], ["Ga", 0.5001, 0.3338, 0.5421], ["Ga", 0.6672, 0.6681, 0.5426], ["Ga", 0.8337, 0.9997, 0.5417], ["Ga", 0.6653, 0.1659, 0.5422], ["Ga", 0.8341, 0.5005, 0.5414], ["Ga", 0.0015, 0.8338, 0.5424], ["Ga", 0.0008, 0.3338, 0.5415], ["N", 0.0, 0.5, 0.5284], ["N", 0.1667, 0.8333, 0.5284], ["N", 0.0, 0.0, 0.5284], ["N", 0.1667, 0.3333, 0.5284], ["N", 0.3333, 0.6667, 0.5284], ["N", 0.3333, 0.1667, 0.5284], ["N", 0.5, 0.5, 0.5284], ["N", 0.6667, 0.8333, 0.5284], ["N", 0.5, 0.0, 0.5284], ["N", 0.6667, 0.3333, 0.5284], ["N", 0.8333, 0.6667, 0.5284], ["N", 0.8333, 0.1667, 0.5284], ["Ga", 0.0, 0.5, 0.4867], ["Ga", 0.1667, 0.8333, 0.4867], ["Ga", 0.0, 0.0, 0.4867], ["Ga", 0.1667, 0.3333, 0.4867], ["Ga", 0.3333, 0.6667, 0.4867], ["Ga", 0.3333, 0.1667, 0.4867], ["Ga", 0.5, 0.5, 0.4867], ["Ga", 0.6667, 0.8333, 0.4867], ["Ga", 0.5, 0.0, 0.4867], ["Ga", 0.6667, 0.3333, 0.4867], ["Ga", 0.8333, 0.6667, 0.4867], ["Ga", 0.8333, 0.1667, 0.4867], ["N", 0.1667, 0.6667, 0.4731], ["N", 0.3333, 1.0, 0.4731], ["N", 0.1667, 0.1667, 0.4731], ["N", 0.3333, 0.5, 0.4731], ["N", 0.5, 0.8333, 0.4731], ["N", 0.5, 0.3333, 0.4731], ["N", 0.6667, 0.6667, 0.4731], ["N", 0.8333, 1.0, 0.4731], ["N", 0.6667, 0.1667, 0.4731], ["N", 0.8333, 0.5, 0.4731], ["N", 0.0, 0.8333, 0.4731], ["N", 1.0, 0.3333, 0.4731], ["Ga", 0.1667, 0.6667, 0.4314], ["Ga", 0.3333, 1.0, 0.4314], ["Ga", 0.1667, 0.1667, 0.4314], ["Ga", 0.3333, 0.5, 0.4314], ["Ga", 0.5, 0.8333, 0.4314], ["Ga", 0.5, 0.3333, 0.4314], ["Ga", 0.6667, 0.6667, 0.4314], ["Ga", 0.8333, 1.0, 0.4314], ["Ga", 0.6667, 0.1667, 0.4314], ["Ga", 0.8333, 0.5, 0.4314], ["Ga", 0.0, 0.8333, 0.4314], ["Ga", 1.0, 0.3333, 0.4314], ["N", 0.0, 0.5, 0.4178], ["N", 0.1667, 0.8333, 0.4178], ["N", 0.0, 0.0, 0.4178], ["N", 0.1667, 0.3333, 0.4178], ["N", 0.3333, 0.6667, 0.4178], ["N", 0.3333, 0.1667, 0.4178], ["N", 0.5, 0.5, 0.4178], ["N", 0.6667, 0.8333, 0.4178], ["N", 0.5, 0.0, 0.4178], ["N", 0.6667, 0.3333, 0.4178], ["N", 0.8333, 0.6667, 0.4178], ["N", 0.8333, 0.1667, 0.4178], ["Ga", 0.0, 0.5, 0.3761], ["Ga", 0.1667, 0.8333, 0.3761], ["Ga", 0.0, 0.0, 0.3761], ["Ga", 0.1667, 0.3333, 0.3761], ["Ga", 0.3333, 0.6667, 0.3761], ["Ga", 0.3333, 0.1667, 0.3761], ["Ga", 0.5, 0.5, 0.3761], ["Ga", 0.6667, 0.8333, 0.3761], ["Ga", 0.5, 0.0, 0.3761], ["Ga", 0.6667, 0.3333, 0.3761], ["Ga", 0.8333, 0.6667, 0.3761], ["Ga", 0.8333, 0.1667, 0.3761], ["N", 0.1667, 0.6667, 0.3625], ["N", 0.3333, 1.0, 0.3625], ["N", 0.1667, 0.1667, 0.3625], ["N", 0.3333, 0.5, 0.3625], ["N", 0.5, 0.8333, 0.3625], ["N", 0.5, 0.3333, 0.3625], ["N", 0.6667, 0.6667, 0.3625], ["N", 0.8333, 1.0, 0.3625], ["N", 0.6667, 0.1667, 0.3625], ["N", 0.8333, 0.5, 0.3625], ["N", 0.0, 0.8333, 0.3625], ["N", 1.0, 0.3333, 0.3625], ["H", 0.3333, 1.0, 0.3408], ["H", 0.1667, 0.1667, 0.3408], ["H", 0.3333, 0.5, 0.3408], ["H", 0.5, 0.8333, 0.3408], ["H", 0.6667, 0.6667, 0.3408], ["H", 0.6667, 0.1667, 0.3408], ["H", 0.8333, 0.5, 0.3408], ["H", 0.0, 0.8333, 0.3408], ["H", 1.0, 0.3333, 0.3408], ["Ga", 0.9992, 0.4983, 0.9994], ["Ga", 0.167, 0.8334, 0.9991], ["Ga", 0.9952, 0.9987, 0.9985], ["Ga", 0.1612, 0.3272, 0.9995], ["Ga", 0.3289, 0.666, 0.9967], ["Ga", 0.324, 0.1642, 0.9994], ["Ga", 0.4962, 0.4978, 0.0007], ["Ga", 0.6645, 0.8296, 0.0012], ["Ga", 0.4945, 0.9979, 0.9998], ["Ga", 0.6609, 0.3313, 0.0009], ["Ga", 0.8284, 0.6612, 0.0036], ["Ga", 0.8252, 0.1611, 0.0015], ["N", 0.1629, 0.6647, 0.0131], ["N", 0.33, 0.0003, 0.0133], ["N", 0.1617, 0.1646, 0.0141], ["N", 0.3288, 0.4969, 0.0124], ["N", 0.4967, 0.832, 0.013], ["N", 0.493, 0.3304, 0.0139], ["N", 0.6623, 0.6626, 0.0148], ["N", 0.8283, 0.9975, 0.0146], ["N", 0.6604, 0.1646, 0.0141], ["N", 0.8326, 0.4956, 0.0142], ["N", 0.9975, 0.8299, 0.0133], ["N", 0.9958, 0.3308, 0.0129], ["Ga", 0.1666, 0.6667, 0.0546], ["Ga", 0.333, 0.0002, 0.055], ["Ga", 0.1662, 0.1666, 0.0552], ["Ga", 0.3325, 0.4999, 0.0545], ["Ga", 0.4991, 0.833, 0.0547], ["Ga", 0.4985, 0.3327, 0.0553], ["Ga", 0.6657, 0.6663, 0.0561], ["Ga", 0.8332, 0.9996, 0.0555], ["Ga", 0.6655, 0.166, 0.0555], ["Ga", 0.8339, 0.499, 0.0557], ["Ga", 0.0008, 0.834, 0.055], ["Ga", 0.9999, 0.3334, 0.055], ["N", 0.0, 0.5, 0.0689], ["N", 0.1667, 0.8333, 0.0689], ["N", 0.0, 0.0, 0.0689], ["N", 0.1667, 0.3333, 0.0689], ["N", 0.3333, 0.6667, 0.0689], ["N", 0.3333, 0.1667, 0.0689], ["N", 0.5, 0.5, 0.0689], ["N", 0.6667, 0.8333, 0.0689], ["N", 0.5, 0.0, 0.0689], ["N", 0.6667, 0.3333, 0.0689], ["N", 0.8333, 0.6667, 0.0689], ["N", 0.8333, 0.1667, 0.0689], ["Ga", 0.0, 0.5, 0.1106], ["Ga", 0.1667, 0.8333, 0.1106], ["Ga", 0.0, 0.0, 0.1106], ["Ga", 0.1667, 0.3333, 0.1106], ["Ga", 0.3333, 0.6667, 0.1106], ["Ga", 0.3333, 0.1667, 0.1106], ["Ga", 0.5, 0.5, 0.1106], ["Ga", 0.6667, 0.8333, 0.1106], ["Ga", 0.5, 0.0, 0.1106], ["Ga", 0.6667, 0.3333, 0.1106], ["Ga", 0.8333, 0.6667, 0.1106], ["Ga", 0.8333, 0.1667, 0.1106], ["N", 0.1667, 0.6667, 0.1242], ["N", 0.3333, 1.0, 0.1242], ["N", 0.1667, 0.1667, 0.1242], ["N", 0.3333, 0.5, 0.1242], ["N", 0.5, 0.8333, 0.1242], ["N", 0.5, 0.3333, 0.1242], ["N", 0.6667, 0.6667, 0.1242], ["N", 0.8333, 1.0, 0.1242], ["N", 0.6667, 0.1667, 0.1242], ["N", 0.8333, 0.5, 0.1242], ["N", 0.0, 0.8333, 0.1242], ["N", 1.0, 0.3333, 0.1242], ["Ga", 0.1667, 0.6667, 0.1659], ["Ga", 0.3333, 1.0, 0.1659], ["Ga", 0.1667, 0.1667, 0.1659], ["Ga", 0.3333, 0.5, 0.1659], ["Ga", 0.5, 0.8333, 0.1659], ["Ga", 0.5, 0.3333, 0.1659], ["Ga", 0.6667, 0.6667, 0.1659], ["Ga", 0.8333, 1.0, 0.1659], ["Ga", 0.6667, 0.1667, 0.1659], ["Ga", 0.8333, 0.5, 0.1659], ["Ga", 0.0, 0.8333, 0.1659], ["Ga", 1.0, 0.3333, 0.1659], ["N", 0.0, 0.5, 0.1795], ["N", 0.1667, 0.8333, 0.1795], ["N", 0.0, 0.0, 0.1795], ["N", 0.1667, 0.3333, 0.1795], ["N", 0.3333, 0.6667, 0.1795], ["N", 0.3333, 0.1667, 0.1795], ["N", 0.5, 0.5, 0.1795], ["N", 0.6667, 0.8333, 0.1795], ["N", 0.5, 0.0, 0.1795], ["N", 0.6667, 0.3333, 0.1795], ["N", 0.8333, 0.6667, 0.1795], ["N", 0.8333, 0.1667, 0.1795], ["Ga", 0.0, 0.5, 0.2212], ["Ga", 0.1667, 0.8333, 0.2212], ["Ga", 0.0, 0.0, 0.2212], ["Ga", 0.1667, 0.3333, 0.2212], ["Ga", 0.3333, 0.6667, 0.2212], ["Ga", 0.3333, 0.1667, 0.2212], ["Ga", 0.5, 0.5, 0.2212], ["Ga", 0.6667, 0.8333, 0.2212], ["Ga", 0.5, 0.0, 0.2212], ["Ga", 0.6667, 0.3333, 0.2212], ["Ga", 0.8333, 0.6667, 0.2212], ["Ga", 0.8333, 0.1667, 0.2212], ["N", 0.1667, 0.6667, 0.2348], ["N", 0.3333, 1.0, 0.2348], ["N", 0.1667, 0.1667, 0.2348], ["N", 0.3333, 0.5, 0.2348], ["N", 0.5, 0.8333, 0.2348], ["N", 0.5, 0.3333, 0.2348], ["N", 0.6667, 0.6667, 0.2348], ["N", 0.8333, 1.0, 0.2348], ["N", 0.6667, 0.1667, 0.2348], ["N", 0.8333, 0.5, 0.2348], ["N", 0.0, 0.8333, 0.2348], ["N", 1.0, 0.3333, 0.2348], ["H", 0.3333, 1.0, 0.2565], ["H", 0.1667, 0.1667, 0.2565], ["H", 0.3333, 0.5, 0.2565], ["H", 0.5, 0.8333, 0.2565], ["H", 0.6667, 0.6667, 0.2565], ["H", 0.6667, 0.1667, 0.2565], ["H", 0.8333, 0.5, 0.2565], ["H", 0.0, 0.8333, 0.2565], ["H", 1.0, 0.3333, 0.2565], ["N", 0.4118, 0.6056, 0.7314], ["Mg", 0.3398, 0.4976, 0.6537], ["O", 0.8895, 0.4201, 0.8445], ["Mg", 0.8173, 0.3231, 0.9452], ["O", 0.0774, 0.9556, 0.8394], ["N", 0.7686, 0.8263, 0.8767], ["Mg", 0.6478, 0.9745, 0.9457], ["Mg", 0.9975, 0.7539, 0.8323], ["Si", 0.2927, 0.8313, 0.8644], ["O", 0.4783, 0.6658, 0.6793], ["O", 0.5253, 0.5687, 0.8604], ["O", 0.9108, 0.1465, 0.9052], ["O", 0.2496, 0.5103, 0.8391], ["Si", 0.6442, 0.3464, 0.8977], ["N", 0.6083, 0.2673, 0.6924], ["N", 0.1576, 0.8181, 0.6401], ["N", 0.9877, 0.4892, 0.6367], ["Si", 0.4766, 0.8749, 0.7779], ["O", 0.5152, 0.5103, 0.6375], ["Mg", 0.3208, 0.0007, 0.6512], ["Mg", 0.1753, 0.489, 0.9436], ["Si", 0.6596, 0.4908, 0.949], ["O", 0.1749, 0.0011, 0.6871], ["O", 0.9661, 0.7894, 0.9201], ["Mg", 0.4977, 0.3435, 0.6594], ["O", 0.4607, 0.7255, 0.787], ["O", 0.4803, 0.2264, 0.9054], ["O", 0.634, 0.3549, 0.8626], ["O", 0.6686, 0.8183, 0.9616], ["O", 0.3377, 0.662, 0.6347], ["Mg", 0.4945, 0.6699, 0.9406], ["O", 0.5937, 0.9976, 0.8006], ["Mg", 0.8399, 0.2249, 0.8776], ["Mg", 0.7046, 0.1283, 0.7676], ["N", 0.6565, 0.3444, 0.9607], ["N", 0.9941, 0.0097, 0.637], ["Mg", 0.8732, 0.7089, 0.7232], ["O", 0.3498, 0.9956, 0.8502], ["O", 0.6535, 0.267, 0.7631], ["N", 0.3265, 0.6637, 0.9575], ["O", 0.0146, 0.4973, 0.7863], ["O", 0.3254, 0.4602, 0.9091], ["O", 0.3228, 0.3178, 0.6844], ["Mg", 0.8139, 0.4681, 0.7753], ["O", 0.4949, 0.007, 0.9594], ["O", 0.6556, 0.7167, 0.8201], ["Mg", 0.5196, 0.3204, 0.7784], ["Mg", 0.0915, 0.7253, 0.7701], ["Mg", 0.9847, 0.9867, 0.7623], ["Si", 0.0134, 0.3603, 0.7717], ["Mg", 0.9639, 0.1485, 0.9443], ["N", 0.8067, 0.6236, 0.8516], ["Mg", 0.5145, 0.4276, 0.8306], ["O", 0.125, 0.9304, 0.7689], ["O", 0.7593, 0.302, 0.905], ["Mg", 0.3513, 0.5911, 0.8768], ["O", 0.7751, 0.5045, 0.7331], ["Mg", 0.5218, 0.9996, 0.8381], ["O", 0.3486, 0.2748, 0.8504], ["Mg", 0.6725, 0.6805, 0.6642], ["Mg", 0.1816, 0.1783, 0.6541], ["O", 0.6271, 0.5179, 0.6911], ["Si", 0.7091, 0.4355, 0.7016], ["Mg", 0.9921, 0.9988, 0.6993], ["N", 0.9888, 0.9981, 0.9598], ["N", 0.6683, 0.4984, 0.9123], ["Mg", 0.4503, 0.4589, 0.7129], ["Mg", 0.075, 0.2885, 0.7109], ["N", 0.1762, 0.5014, 0.6893], ["Mg", 0.1756, 0.6543, 0.6534], ["Si", 0.0207, 0.0465, 0.823], ["Si", 0.8685, 0.0403, 0.6506], ["O", 0.9948, 0.4935, 0.9569], ["Si", 0.2931, 0.9911, 0.7678], ["O", 0.176, 0.3379, 0.635], ["Mg", 0.4881, 0.8284, 0.6561], ["O", 0.5273, 0.5104, 0.9599], ["Mg", 0.5315, 0.1949, 0.7302], ["Mg", 0.9724, 0.0321, 0.8847], ["Si", 0.3414, 0.6356, 0.7015], ["N", 0.3163, 0.8576, 0.7776], ["O", 0.9183, 0.6759, 0.7926], ["Mg", 0.4537, 0.6793, 0.8266], ["Mg", 0.2548, 0.2668, 0.9341], ["O", 0.8363, 0.6421, 0.6375], ["Mg", 0.001, 0.6727, 0.9457], ["O", 0.8357, 0.1616, 0.6352], ["O", 0.3422, 0.0347, 0.7342], ["Mg", 0.7983, 0.0754, 0.82], ["N", 0.4241, 0.7956, 0.8578], ["Mg", 0.2489, 0.2515, 0.7682], ["O", 0.0592, 0.7076, 0.7279], ["Mg", 0.837, 0.8201, 0.9465], ["Mg", 0.2383, 0.3414, 0.8244], ["Mg", 0.6259, 0.8962, 0.8808], ["Si", 0.8512, 0.5041, 0.6466], ["O", 0.1703, 0.1039, 0.9054], ["O", 0.8005, 0.8104, 0.7494], ["O", 0.3151, 0.1611, 0.9595], ["Mg", 0.3494, 0.8353, 0.9365], ["O", 0.8055, 0.1548, 0.9616], ["Mg", 0.3086, 0.073, 0.8861], ["Mg", 0.9999, 0.8389, 0.6551], ["O", 0.5302, 0.8416, 0.9167], ["Mg", 0.4348, 0.3958, 0.8862], ["O", 0.6757, 0.4204, 0.8108], ["O", 0.698, 0.3647, 0.6368], ["O", 0.1733, 0.8336, 0.9594], ["O", 0.4116, 0.4168, 0.7957], ["Mg", 0.4839, 0.1696, 0.9466], ["N", 0.9466, 0.1383, 0.6811], ["O", 0.168, 0.3795, 0.7769], ["O", 0.3475, 0.1806, 0.6365], ["O", 0.9823, 0.3615, 0.7378], ["O", 0.8885, 0.2147, 0.7861], ["O", 0.8601, 0.5049, 0.6825], ["O", 0.7101, 0.882, 0.6433], ["Mg", 0.6085, 0.7814, 0.738], ["O", 0.1531, 0.1582, 0.8043], ["O", 0.6996, 0.0716, 0.8557], ["O", 0.1444, 0.7202, 0.8482], ["O", 0.2763, 0.8714, 0.8976], ["N", 0.5041, 0.0081, 0.6417], ["Mg", 0.2782, 0.1636, 0.7129], ["O", 0.8669, 0.8038, 0.6883], ["Si", 0.767, 0.4592, 0.8412], ["O", 0.4167, 0.3082, 0.7413], ["Mg", 0.359, 0.54, 0.7708], ["Mg", 0.2836, 0.1, 0.8264], ["O", 0.1408, 0.3141, 0.9591], ["O", 0.892, 0.9601, 0.8009], ["Mg", 0.0174, 0.3344, 0.6542], ["Mg", 0.1284, 0.9688, 0.9386], ["O", 0.8046, 0.6322, 0.9625], ["Mg", 0.0226, 0.5261, 0.7123], ["Si", 0.6971, 0.6978, 0.8526], ["O", 0.3695, 0.1298, 0.7883], ["Mg", 0.0868, 0.5337, 0.8298], ["Mg", 0.7905, 0.7529, 0.7902], ["O", 0.9765, 0.1306, 0.8448], ["O", 0.3338, 0.7804, 0.694], ["Mg", 0.66, 0.1815, 0.6577], ["Mg", 0.2237, 0.8647, 0.7091], ["O", 0.5813, 0.9381, 0.7496], ["Mg", 0.8288, 0.6832, 0.8936], ["O", 0.1019, 0.1395, 0.7347]]}, "definitions": "The barrier for holes is the channel's valence edge less the insulator's, and that for electrons is the insulator's conduction edge less the channel's. By our own rule, the glass's valence edge passes over one filled level for every 20 anions, which in oxides usually puts it 0.2 to 0.7 eV under the highest, and with nitrogen can put it further. Its conduction edge passes over up to as many empty levels that are spread over fewer than ten atoms.", "run_times": ["r²SCAN and HSE06 on the channel's crystal (4 atoms): 11 s on 16 vCPUs (Intel Xeon).", "melt, quench and vibrations of the glass with PET-MAD, 6 runs (134 atoms): 1,095 to 1,670 s each on 4 vCPUs (Intel Xeon).", "r²SCAN relaxation of the glass in the DFT code, 6 runs (134 atoms): 159 to 777 s each on 16 vCPUs (AMD EPYC, Intel Xeon).", "levels of the glass in the DFT code, once with HSE06 and twice with dielectric-dependent PBE0, 6 runs (134 atoms): 255 to 763 s each on 16 vCPUs (AMD EPYC, Intel Xeon).", "melt and quench of the insulator on the channel with PET-MAD, 10 runs (314 atoms): 781 to 4,268 s each on 16 vCPUs (AMD EPYC, Intel Xeon).", "r²SCAN relaxation of the stack in the DFT code, 10 runs (404 atoms): 307 to 988 s each on 16 vCPUs (AMD EPYC, Intel Xeon)."]}